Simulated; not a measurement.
{"formula": "Cu2MoS4", "space_group": "P-42m", "property": "point defect", "of": {"defect": "Cl on S's site"}, "method": {"name": "HSE06 supercell at one k-point, with the atoms held where r²SCAN+rVV10 left them after a search in PBEsol, and corrected for its size", "program": "VASP 6.6.1, with our DFT code for the band gap and the permittivities, and pydefect 0.10.1 for the correction"}, "notes": ["Charges from +1 to −1 were calculated, in a supercell of 56 atoms whose images lie 10.7 Å apart. There, at one mean-value k-point, away from Γ, VASP relaxed eleven defect structures with PBEsol, and then, with r²SCAN+rVV10, the best at each charge that the defect held. A relaxation stops, often at its first step in the second functional, once it is predicted to gain under 4 meV more in the first or 8 meV in the second, and that gain is counted. One that runs out of steps may have up to 50 meV left. The size correction (after Kumagai and Oba) uses a static permittivity of 5.0 to 7.7 by axis.", "Only the nearest neighbours are listed, so longer bonds may be left out.", "The remaining notes are on the crystal's structure and ground state.", "r²SCAN+rVV10 puts Cu's and Ag's filled d levels too high, so such a compound's gap is typically 0.6 to 1.1 eV too narrow, and can close."], "structure": {"cell": {"a": 5.36, "c": 5.166}, "sites": [["Cu", "2e", 0.5, 0, 0], ["Mo", "1a", 0, 0, 0], ["S", "4n", 0.2404, 0.2404, 0.2494]], "relaxed_in": "r²SCAN+rVV10", "starting_structure": "a calculated one from the Alexandria database"}, "values": {"host_band_gap_eV": 1.83, "stable_charges": [1, 0], "transition_levels": [{"charges": "+1/0", "above_valence_band_eV": 0.9, "below_conduction_band_eV": 0.93}]}, "ground_state": {"method": "r²SCAN+rVV10", "program": "our DFT code", "energy_above_hull_meV_per_atom": 75, "magnetic_order": "none"}, "notes_on_the_results": {"notes": ["VASP then ran HSE06 on three of the defect's structures and on the perfect cell, with the atoms held. Those are the states that were stable in r²SCAN or might become so, and the hybrid hasn't tested any other charge. The valence-band top is the perfect cell's highest level, moved by r²SCAN's step from its k-point to the true top, and the gap of 1.8 eV is HSE06's by our DFT code.", "As the Fermi level rises through the gap, the defect's charge goes from +1 to 0. (+1/0) lies 0.90 eV above the valence-band top and 0.93 eV below the conduction-band bottom. No negative state was found to be stable in the gap (though the crossing (0/−1) lies only 0.43 eV inside the conduction band).", "Counting from the valence-band top, the study from r²SCAN+rVV10's energies, in the same gap, has (+1/0) at 1.02 eV.", "At a charge of +1, it has 1 Mo at 2.30 Å and 2 Cu at 2.46 Å, where S had 1 Mo at 2.23 Å and 2 Cu at 2.29 Å. At a charge of 0, with one unpaired electron and 77% of the atoms' spin on one Mo, it has 1 Mo at 2.33 Å and 1 Cu at 2.41 Å, where S had 1 Mo at 2.23 Å and 2 Cu at 2.29 Å (of which 1 Cu is now 2.89 Å away).", "The remaining notes are on the crystal's structure and ground state.", "Another structure of this formula, one built by analogy with a form of Cu₂WS₄, in space group I-42m, lies 7 meV per atom below the crystal."], "on_the_method": {"known_error": "Twenty donors' levels were 0.13 eV from measured ones on average, but the eight deeper than 0.1 eV were 0.3 off and the worst 1.2."}}, "run_times": {"this_property": ["Our DFT code, r²SCAN single point, 2 runs (7 atoms): 6 s (54 k-points) and 12 s (250 k-points) on 4 vCPUs (AMD EPYC).", "Our DFT code, r²SCAN single point with band energies, 2 runs (7 atoms, 54 k-points): 8 s (bands at 62 k-points) and 10 s (bands at 24 k-points) on 4 vCPUs (AMD EPYC).", "Our DFT code, HSE06 single point with band energies (7 atoms, 108 k-points, bands at 7 k-points): 61 s on 16 vCPUs (AMD EPYC).", "Our DFT code, r²SCAN single point with band energies (7 atoms, 128 k-points, bands at 4 k-points): 7 s on 4 vCPUs (Intel Xeon).", "Our DFT code, r²SCAN DFPT Γ-point phonons, permittivity and Born charges with their ground state (7 atoms, 96 k-points, further k-points of its own for the field's response): 15 s on 16 vCPUs (AMD EPYC).", "pydefect, finite-size charge corrections, 12 runs: 2 to 3 s each on 4 vCPUs (AMD EPYC), summing to 25 s.", "Its runs, timed or not, include those on the perfect crystal, and the semilocal search for the defect's structures."]}}